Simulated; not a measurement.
{"series": "Co(CH3N(CH3)CH2CHN(CH3)CH3)* → Co* + CH3N(CH3)CH2CHN(CH3)CH3*, on the clean faces of conductors", "what_changes": "the face", "about": "These values are gathered from the members' own records, and the series may have further members that aren't given here. A pair of members is compared in the methods that have both. The methods disagree on it if two put it in opposite orders, each by more than any stated margin, and it's otherwise too close to tell if one is within that margin. Signs are counted likewise. A percentage is null where the mean size is within the margin. Agreement between methods doesn't show that they're right.", "quantities": [{"quantity": "the reaction's energy, in eV", "methods_and_checks": ["Plane-wave PAW DFT. rev-vdW-DF2 made the structures and vibrations, from starts that learned potentials proposed, and r²SCAN+rVV10, optB88-vdW and RPBE are single points on those structures. optB88-vdW is close kin to rev-vdW-DF2, so their agreement shows little, and RPBE has no dispersion, so it binds large fragments too weakly. A star marks what is adsorbed. Each fragment is alone in its cell on a clean face, where a film that grows is crowded and rough. Energies are electronic, with no zero-point energy unless they say so. Against 9 binding energies of H, O and small molecules on Ru, Rh and Ir, derived from measurements, the mean absolute error was 0.33 eV (29% of the mean size) in rev-vdW-DF2, 0.49 (43%) in r²SCAN+rVV10, 0.33 (29%) in optB88-vdW and 0.29 (25%) in RPBE. In rev-vdW-DF2, all of them were too strong. RPBE's error is mostly that of NH₃ and two alkanes, which it binds too weakly or not at all. In rev-vdW-DF2, 7 differences between them of over 0.2 eV (0.61 on average) were 25% off, and 100% had the right sign. So rev-vdW-DF2 missed our pass mark (0.2 eV and 25%, with differences under 50% off and 85% right in sign). Trends between faces are barely tested. No measured case had a halogen, a precursor or a large ligand, or was on Mo or a compound. In all 26 whole reactions that were checked against tabulated enthalpies (of metal halides, carbonyls and RuO₄), all four methods put the way from the gaseous precursor to the film too far uphill, by a mean 1.6 to 1.9 eV a molecule (47% to 57% of the mean size). Their spread doesn't show this error, and how it's shared among the steps is unknown."], "members": [{"member": "Co(0001)", "rev-vdW-DF2": 0.16, "r²SCAN+rVV10": 0.07, "optB88-vdW": 0.2, "RPBE": 0.36}, {"member": "CoAl(110)", "note": "Co(CH3N(CH3)CH2CHN(CH3)CH3)* has a moment, but r²SCAN+rVV10 would make the whole slab a magnet. So that method ran without spin, and its energy includes rev-vdW-DF2's change with spin, of -0.09 eV. Co* has a moment, but r²SCAN+rVV10 would make the whole slab a magnet. So that method ran without spin, and its energy includes rev-vdW-DF2's change with spin, of -0.68 eV. Co* has a moment in RPBE that differs from rev-vdW-DF2's by over 2 μB, so that energy may include the slab's own magnetism. Co* had the program's warning on its electronic state: unconfirmed state.", "rev-vdW-DF2": 0.14, "optB88-vdW": 0.23, "RPBE": 0.48}, {"member": "CoSi₂(110)", "rev-vdW-DF2": -0.55, "r²SCAN+rVV10": -0.54, "optB88-vdW": -0.55, "RPBE": -0.53}, {"member": "CoSi₂(111)", "rev-vdW-DF2": 0.27, "r²SCAN+rVV10": -0.11, "optB88-vdW": 0.32, "RPBE": 0.51}]}, {"quantity": "the barrier, as the rise from the reactants to the highest of them, the top and the products, in eV", "methods_and_checks": ["Plane-wave PAW DFT. rev-vdW-DF2 made the structures and vibrations, from starts that learned potentials proposed, and r²SCAN+rVV10, optB88-vdW and RPBE are single points on those structures. optB88-vdW is close kin to rev-vdW-DF2, so their agreement shows little, and RPBE has no dispersion, so it binds large fragments too weakly. A star marks what is adsorbed. Each fragment is alone in its cell on a clean face, where a film that grows is crowded and rough. Energies are electronic, with no zero-point energy unless they say so. Against 15 barriers of small molecules on Ru, Rh, Ir and NiAl, derived from measurements (three are those of functionals that match molecular beams, one of them RPBE), the mean absolute error was 0.41 eV (46% of the mean size) in rev-vdW-DF2, 0.50 (55%) in r²SCAN+rVV10, 0.35 (39%) in optB88-vdW and 0.16 (18%) in RPBE. On average rev-vdW-DF2 put the 7 from the gas 0.56 eV (77%) too low, the 5 splittings on the surface 0.29 eV (31%) too low and the 3 recombinations 0.28 eV (22%) too high. In rev-vdW-DF2, 29 differences between them of over 0.2 eV (0.87 on average) were 58% off, and 86% had the right sign. So rev-vdW-DF2 missed our pass mark (0.2 eV and 25%, with differences under 50% off and 85% right in sign). RPBE met it. Trends between faces are barely tested. No measured case had a halogen, a precursor or a large ligand, or was on Mo or a silicide. In all 26 whole reactions that were checked against tabulated enthalpies (of metal halides, carbonyls and RuO₄), all four methods put the way from the gaseous precursor to the film too far uphill, by a mean 1.6 to 1.9 eV a molecule (47% to 57% of the mean size). Their spread doesn't show this error, and how it's shared among the steps is unknown."], "members": [{"member": "Co(0001)", "rev-vdW-DF2": 0.93, "r²SCAN+rVV10": 0.97, "optB88-vdW": 0.92, "RPBE": 0.93}, {"member": "CoAl(110)", "note": "Co(CH3N(CH3)CH2CHN(CH3)CH3)* has a moment, but r²SCAN+rVV10 would make the whole slab a magnet. So that method ran without spin, and its energy includes rev-vdW-DF2's change with spin, of -0.09 eV. Co* has a moment, but r²SCAN+rVV10 would make the whole slab a magnet. So that method ran without spin, and its energy includes rev-vdW-DF2's change with spin, of -0.68 eV. Co* has a moment in RPBE that differs from rev-vdW-DF2's by over 2 μB, so that energy may include the slab's own magnetism. Co* had the program's warning on its electronic state: unconfirmed state. The top has a moment, but r²SCAN+rVV10 would make the whole slab a magnet. So that method ran without spin, and its energy includes rev-vdW-DF2's change with spin, of -0.63 eV. ", "rev-vdW-DF2": 1.32, "optB88-vdW": 1.38, "RPBE": 1.62}, {"member": "CoSi₂(110)", "rev-vdW-DF2": 0.26, "r²SCAN+rVV10": 0.41, "optB88-vdW": 0.23, "RPBE": 0.04}, {"member": "CoSi₂(111)", "rev-vdW-DF2": 0.92, "r²SCAN+rVV10": 0.78, "optB88-vdW": 0.86, "RPBE": 0.86}]}]}